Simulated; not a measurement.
{"formula": "C7H7NO3S", "space_group": "P-1", "property": "refractive index and optical absorption", "method": {"name": "r²SCAN+rVV10 by independent particles, moved to HSE06's gap, without excitons, local fields, phonons or spin–orbit coupling", "program": "dft", "known_error": "In our tests on three crystals of molecules or rare-gas atoms the refractive index was 6 to 9% too high, partly because their relaxed cells are denser than the measured ones."}, "notes": ["Local fields, which are strong in a molecule or a molecular ion, would lower the index most along its bonds, and can halve the birefringence, though they hardly changed a carbonate's.", "The onsets rest on HSE06's gap, which is too narrow in such crystals, and leave out excitons, which lower a real edge and so take back much of that error, or reverse it. In our two tests, that gap lay 0.3 and 0.4 eV above the measured edge of absorption.", "Coordinates of k are in the reciprocal axes of the conventional cell."], "caution": "The crystal's structure or ground state is in some doubt; see the notes after the results.", "structure": {"cell": {"a": 6.056, "b": 7.651, "c": 7.927, "alpha": 85.16, "beta": 88.26, "gamma": 86.58}, "sites": [["C", "2i", 0.073, 0.2441, 0.2687], ["C", "2i", 0.0889, 0.2907, 0.5619], ["C", "2i", 0.1135, 0.7826, 0.4025], ["C", "2i", 0.1314, 0.8279, 0.697], ["C", "2i", 0.1842, 0.3055, 0.3996], ["C", "2i", 0.2245, 0.8428, 0.5345], ["C", "2i", 0.3738, 0.7083, 0.9644], ["H", "2i", 0.1449, 0.2505, 0.1415], ["H", "2i", 0.1828, 0.7935, 0.2751], ["H", "2i", 0.2324, 0.6355, 0.0124], ["H", "2i", 0.342, 0.3641, 0.3795], ["H", "2i", 0.3813, 0.9021, 0.5101], ["H", "2i", 0.4686, 0.6354, 0.8718], ["H", "2i", 0.4749, 0.7397, 0.0677], ["O", "2i", 0.1234, 0.3422, 0.8425], ["O", "2i", 0.3842, 0.4216, 0.6645], ["O", "2i", 0.4655, 0.0063, 0.7841], ["N", "2i", 0.2071, 0.3556, 0.6989], ["S", "2i", 0.2713, 0.9165, 0.8648]], "relaxed_in": "r²SCAN+rVV10", "starting_structure": "a measured one from the Crystallography Open Database"}, "values": {"refractive_index_at_long_wavelengths": 1.86, "electronic_permittivity": 3.46, "refractive_index_at_589_nm": 1.95, "refractive_index_at_589_nm_by_polarisation": {"at 32° from b": 1.59, "at 48° from c": 1.98, "at 42° from c": 2.23}, "birefringence_at_long_wavelengths": 0.496, "birefringence_at_589_nm": 0.642, "abbe_number": 9.4, "onset_of_direct_absorption_at_1_per_μm_eV": 2.99, "onset_above_band_gap_eV": 0.07, "onset_of_direct_absorption_at_10_per_μm_eV": 3.06, "direct_absorption_at_589_nm_per_μm": 0, "efficiency_of_an_ideal_solar_cell_0.5_μm_thick_by_direct_absorption_percent": 4.0}, "ground_state": {"method": "r²SCAN+rVV10", "program": "dft", "energy_above_hull_meV_per_atom": 417, "magnetic_order": "none"}, "notes_on_the_results": {"notes": ["Every transition is moved up by 0.99 eV, which makes the least direct gap 2.99 eV, as in HSE06. The band gap in HSE06 is 2.91 eV, and without phonons nothing is absorbed between the two.", "The transition across r²SCAN+rVV10's least direct gap, at a point near k = (0.29, 0.3, −0.31), is weak: its Kane energy 2|p|²/m is 0.05 eV, as a mean over polarisations. The first transition at that point whose mean Kane energy is 1 eV or more lies 1.94 eV higher. But absorption is strong just above that gap, so the transition across the least direct gap doesn't describe the edge.", "Some polarisation reaches 1 per μm at 2.99 eV, and at 3.14 eV all of them do, a spread of 0.15 eV. The first polarisation lies at 24° from c and the last at 35° from b, 83° apart.", "Up to 10 eV, the mean ε₂, smoothed by 0.1 eV, has 6 peaks, of which the lowest in energy and the most prominent are 2.3 at 3.2 eV, 2.3 at 4.4 eV, 3.2 at 5.6 eV and 4.4 at 6.9 eV.", "Sunlight (AM1.5G) offers 2.4 mA/cm² above the band gap of 2.91 eV, of which a film 500 nm thick on a mirror, with no reflection at its front, absorbs 1.7 by direct transitions. With only the radiative loss of a perfect absorber with that gap, a film's efficiency would be 4.0%.", "The remaining notes are on the crystal's structure and ground state.", "In our tests on crystals of molecules, so narrow a gap in r²SCAN+rVV10 was typically 25 to 40% narrower than HSE06's, which may itself be too narrow."]}, "run_times": {"this_property": ["HSE06 single point with band energies (38 atoms, 36 k-points, bands at 9 k-points): 21 s on 32 vCPUs (AMD EPYC).", "r²SCAN+rVV10 single point with independent-particle optics (38 atoms, 48 k-points, 12-point k-mesh for the optics, 154 bands, k·p interpolation between the k-points): 23 s on 16 vCPUs (AMD EPYC).", "r²SCAN+rVV10 single point with independent-particle optics (38 atoms, 48 k-points, 1 k-point for the optics, 50 empty bands): 22 s on 16 vCPUs (AMD EPYC).", "Together these used 23 vCPU-minutes."]}}